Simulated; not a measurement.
{"formula": "BaLa8Co4", "space_group": "I4/m", "property": "electric field gradients and quadrupole couplings", "method": {"name": "r²SCAN", "program": "dft", "known_error": "In our tests on 74 crystals, 83 quadrupole couplings of various elements lay typically 10% from the measured ones, and within 25% four times in five, though small ones can be far off."}, "notes": ["The gradients are for atoms at rest. Vzz is the tensor's principal value of largest size. A coupling is the size of eQVzz/h, for the isotope's tabulated quadrupole moment Q (Stone, IAEA, INDC(NDS)-0833, 2021). A site's number counts its element's sites in the structure's order.", "The remaining notes are on the crystal's structure and ground state.", "r²SCAN puts the magnetic metals Cr, Fe and Co too low in energy beside many of their compounds, so one that has been made can seem unstable, most of all where that element is among its competing phases."], "caution": "Some of these results are doubtful; see the notes after them.", "structure": {"cell": {"a": 13.904, "c": 4.291}, "sites": [["Ba", "2a", 0, 0, 0], ["La", "8h", 0.0421, 0.3369, 0], ["La", "8h", 0.3021, 0.348, 0], ["Co", "8h", 0.1468, 0.6728, 0]], "relaxed_in": "r²SCAN", "starting_structure": "a calculated one from the Alexandria database"}, "values": {"sites": {"Ba": {"Vzz_1e21_V_per_m2": 1.75, "asymmetry": 0.0, "isotope": "137Ba", "quadrupole_coupling_size_MHz": 9.98, "highest_NQR_line_MHz": 4.99}, "La1": {"Vzz_1e21_V_per_m2": 8.13, "asymmetry": 0.85, "isotope": "139La", "quadrupole_coupling_size_MHz": 40.5, "highest_NQR_line_MHz": 8.02}, "La2": {"Vzz_1e21_V_per_m2": 5.66, "asymmetry": 0.39, "isotope": "139La", "quadrupole_coupling_size_MHz": 28.2, "highest_NQR_line_MHz": 5.95}, "Co": {"Vzz_1e21_V_per_m2": 3.25, "asymmetry": 0.09, "Vzz_axis": "at right angles to c (towards a neighbouring La)", "isotope": "59Co", "quadrupole_coupling_size_MHz": 33.0, "highest_NQR_line_MHz": 7.06}}}, "ground_state": {"method": "r²SCAN", "program": "dft", "energy_above_hull_meV_per_atom": 86, "magnetic_order": "none"}, "notes_on_the_results": {"notes": ["Among the atoms of Co, Vzz lies along 2 different directions.", "By Löwdin's projections, Co's d orbitals hold 8.02 electrons, and dxy + dx²−y² − (dxz + dyz)/2 − dz² is +0.05, with z along the axis of Vzz. These counts move charge from anions to cations, so they compare only between sites with like neighbours, and to about 0.03 electron. A positive imbalance makes Vzz more positive, but uneven p orbitals, which aren't counted, often outweigh it.", "At Ba, La1 and La2, a coarser mesh of k-points may change the gradient by up to a quarter, or by 0.04 × 10²¹ V/m² where it is small.", "Where the asymmetry is near 1, Vzz's sign and axis say little."]}, "run_times": {"this_property": ["r²SCAN single point with electric field gradients, 2 runs (13 atoms): 20 s (324 k-points) and 28 s (625 k-points) on 16 vCPUs (AMD EPYC).", "r²SCAN single point (13 atoms, 324 k-points): 33 s on 16 vCPUs (AMD EPYC).", "Together these used 22 vCPU-minutes."]}}